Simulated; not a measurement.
{"formula": "Mn2CuSnGe", "space_group": "Pmma", "property": "electric field gradients and quadrupole couplings", "method": {"name": "r²SCAN", "program": "dft", "known_error": "In our tests on 74 crystals, none a known magnet or with a U, 83 quadrupole couplings lay typically 10% from the measured ones, but small ones can be far off, and in four salts with nearly degenerate d orbitals Fe's Mössbauer splittings were mostly 1.6 to 3 times too large."}, "notes": ["The gradients are for atoms at rest. Vzz is the tensor's principal value of largest size. A coupling is the size of eQVzz/h, for the isotope's tabulated quadrupole moment Q (Stone, IAEA, INDC(NDS)-0833, 2021). A site's number counts its element's sites in the structure's order.", "Spin–orbit coupling is left out, which can move the gradients at and beside Sn. In our tests it moved some heavy elements' by next to nothing, and Bi's in Bi₂Se₃ by over half.", "The gradients are those of the magnetic state, whose order, uneven filling of the orbitals or slight distortion can give a site a gradient or an asymmetry that the structure's symmetry forbids. Where it makes a site's atoms differ, the largest is given. An NQR line leaves out the hyperfine field of that order, which would split it.", "The remaining notes are on the crystal's structure and ground state.", "r²SCAN puts grey tin, the reference for Sn, about 0.1 eV per atom too far below white tin, the metal (against the real difference in Mehl et al., arXiv:2010.07168). So a metal's formation energy can be about 0.1 eV too high for each Sn atom, as our fit to measured intermetallics also finds, with a wide scatter. That changes its energy above the hull only where elemental Sn is a competing phase.", "r²SCAN can give a metal moments that are too large, or that the real one lacks, and can choose the wrong order.", "r²SCAN's large moments on Mn made several metals' volumes over 5% too large in our tests."], "caution": "Some of these results are doubtful; see the notes after them.", "values": {"sites": {"Mn1": {"Vzz_1e21_V_per_m2": 6.53, "asymmetry": 0.98, "isotope": "55Mn", "quadrupole_coupling_size_MHz": 52.1, "highest_NQR_line_MHz": 13.8}, "Mn2": {"Vzz_1e21_V_per_m2": -3.93, "asymmetry": 0.35, "isotope": "55Mn", "quadrupole_coupling_size_MHz": 31.4, "highest_NQR_line_MHz": 9.19}, "Cu": {"Vzz_1e21_V_per_m2": -2.11, "asymmetry": 0.92, "Vzz_axis": "towards a neighbouring Cu", "isotope": "63Cu", "quadrupole_coupling_size_MHz": 11.2, "highest_NQR_line_MHz": 6.35}, "Sn": {"Vzz_1e21_V_per_m2": -19.7, "asymmetry": 0.24}, "Ge": {"Vzz_1e21_V_per_m2": 19.8, "asymmetry": 0.46, "isotope": "73Ge", "quadrupole_coupling_size_MHz": 93.9, "highest_NQR_line_MHz": 15.4}}}, "structure": {"cell": {"a": 5.159, "b": 4.367, "c": 7.129}, "sites": [["Mn", "2a", 0, 0, 0], ["Mn", "2e", 0.25, 0, 0.3662], ["Cu", "2d", 0, 0.5, 0.5], ["Sn", "2f", 0.25, 0.5, 0.1374], ["Ge", "2e", 0.25, 0, 0.7013]], "relaxed_in": "r²SCAN", "starting_structure": "a calculated one, made by putting other elements into a structure from the Materials Project or the Crystallography Open Database and relaxing it with the learned potential PET-OMat"}, "ground_state": {"method": "r²SCAN", "program": "dft", "energy_above_hull_meV_per_atom": 75, "magnetic_order": "antiferromagnetic"}, "notes_on_the_results": {"notes": ["By Löwdin's projections, Cu's d orbitals hold 9.75 electrons, and dxy + dx²−y² − (dxz + dyz)/2 − dz² is +0.01, with z along the axis of Vzz. These counts move charge from anions to cations, so they compare only between sites with like neighbours, and to about 0.03 electron. A positive imbalance makes Vzz more positive, but uneven p orbitals, which aren't counted, often outweigh it.", "At Mn1, Mn2, Sn and Ge, a coarser mesh of k-points may change the gradient by up to a quarter, or by 0.04 × 10²¹ V/m² where it is small.", "Where the asymmetry is near 1, Vzz's sign and axis say little."]}, "run_times": {"this_property": ["r²SCAN single point with electric field gradients, 2 runs (20 atoms, spin-polarised): 78 s (288 k-points) and 2.1 min (594 k-points) on 16 vCPUs (AMD EPYC).", "r²SCAN single point (20 atoms, 288 k-points, spin-polarised): 2.0 min on 16 vCPUs (AMD EPYC).", "Together these used 87 vCPU-minutes."]}}